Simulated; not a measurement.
{"formula": "MgWO4", "space_group": "Pbcn", "property": "Bader charges", "method": {"name": "r²SCAN, with Bader's analysis of the density", "program": "our DFT code", "known_error": "In our tests on over 100 crystals, our DFT code's and VASP's mean charges of an element differed by 0.01 e in the median, and by about 0.3 e at most, in perchlorates, where our DFT code's match a calculation with all the electrons."}, "notes": ["Sites are numbered by element in the order of the structure's list, and are given only where an element's atoms differ by 0.05 e or more.", "A Bader charge is not an oxidation state: in a salt it's usually smaller, and in an alloy it also counts how the atoms share the space.", "Our own script averages the atoms' charges, and gives any maximum of the density on a bond between two like atoms of a non-metal or metalloid to those atoms.", "The values leave out spin–orbit coupling.", "The remaining notes are on the crystal's structure and ground state.", "In a wide-gap oxide of Ti, V, Nb, Ta, Mo or W, the gap in r²SCAN is typically 0 to 15% below the measured edge of absorption, by our tests."], "caution": "The crystal's structure or ground state is in some doubt; see the notes after the results.", "values": {"mean_charges_e": {"Mg": 1.78, "W": 3.12, "O": -1.22}, "charges_of_unlike_sites_e": {"O1": -1.26, "O2": -1.19}, "mean_basin_volumes_Å3": {"Mg": 4.8, "W": 8.9, "O": 13.3}}, "structure": {"cell": {"a": 4.691, "b": 5.733, "c": 9.952}, "sites": [["Mg", "4a", 0, 0, 0], ["W", "4c", 0, 0.3546, 0.25], ["O", "8d", 0.1941, 0.2765, 0.0953], ["O", "8d", 0.2425, 0.0484, 0.3258]], "relaxed_in": "r²SCAN", "starting_structure": "a calculated one from the Alexandria database"}, "ground_state": {"method": "r²SCAN", "program": "our DFT code", "energy_above_hull_meV_per_atom": 49, "magnetic_order": "none"}, "notes_on_the_results": {"notes": ["The remaining notes are on the crystal's structure and ground state.", "The crystal lies 49 meV per atom above another structure of this formula, a measured one (COD 9013903) in space group P2/c."]}, "run_times": {"this_property": ["Our DFT code, r²SCAN single point with Bader charges (24 atoms, 144 k-points): 31 s on 4 vCPUs (AMD EPYC)."]}}